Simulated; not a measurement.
{"formula": "Mg8ZnIn5", "space_group": "I-4", "property": "electric field gradients and quadrupole couplings", "method": {"name": "r²SCAN", "program": "dft", "known_error": "In our tests on 74 crystals, 83 quadrupole couplings of various elements lay typically 10% from the measured ones, and within 25% four times in five, though small ones can be far off."}, "notes": ["The gradients are for atoms at rest. Vzz is the tensor's principal value of largest size. A coupling is the size of eQVzz/h, for the isotope's tabulated quadrupole moment Q (Stone, IAEA, INDC(NDS)-0833, 2021). A site's number counts its element's sites in the structure's order.", "Spin–orbit coupling is left out, which can move the gradients at and beside In. In our tests it moved some heavy elements' by next to nothing, and Bi's in Bi₂Se₃ by over half."], "caution": "Some of these results are doubtful; see the notes after them.", "structure": {"cell": {"a": 8.483, "c": 8.979}, "sites": [["Mg", "8g", 0.0735, 0.3106, 0.9058], ["Mg", "8g", 0.0781, 0.1677, 0.2438], ["Zn", "2a", 0, 0, 0], ["In", "2c", 0, 0.5, 0.25], ["In", "8g", 0.1109, 0.2262, 0.5715]], "relaxed_in": "r²SCAN", "starting_structure": "a calculated one from the Alexandria database"}, "values": {"sites": {"Mg1": {"Vzz_1e21_V_per_m2": -0.49, "asymmetry": 0.67, "isotope": "25Mg", "quadrupole_coupling_size_MHz": 2.36, "highest_NQR_line_MHz": 0.659}, "Mg2": {"Vzz_1e21_V_per_m2": 0.89, "asymmetry": 0.97, "isotope": "25Mg", "quadrupole_coupling_size_MHz": 4.29, "highest_NQR_line_MHz": 1.14}, "Zn": {"Vzz_1e21_V_per_m2": -1.81, "asymmetry": 0.0, "isotope": "67Zn", "quadrupole_coupling_size_MHz": 5.35, "highest_NQR_line_MHz": 1.6}, "In1": {"Vzz_1e21_V_per_m2": 13.0, "asymmetry": 0.0, "Vzz_axis": "along c", "isotope": "115In", "quadrupole_coupling_size_MHz": 243, "highest_NQR_line_MHz": 40.5}, "In2": {"Vzz_1e21_V_per_m2": -6.75, "asymmetry": 0.31, "Vzz_axis": "at 27° to its shortest bond (to Mg)", "isotope": "115In", "quadrupole_coupling_size_MHz": 126, "highest_NQR_line_MHz": 20.9}}}, "ground_state": {"method": "r²SCAN", "program": "dft", "energy_above_hull_meV_per_atom": 88, "magnetic_order": "none"}, "notes_on_the_results": {"notes": ["At In2, a coarser mesh of k-points changes the gradient by 6%.", "By Löwdin's projections, In1's p orbital along the axis of Vzz holds 0.74 electrons, and the two across it 0.99 each on average; In2's p orbital along the axis of Vzz holds 1.12 electrons, and the two across it 0.94 each on average. These counts move charge from anions to cations, so they compare only between sites with like neighbours, and to about 0.03 electron. In our tests such counts followed large changes of a gradient, but not always those of about 10%.", "At Mg1, Mg2 and Zn, a coarser mesh of k-points may change the gradient by up to a quarter, or by 0.04 × 10²¹ V/m² where it is small.", "Where the asymmetry is near 1, Vzz's sign and axis say little."]}, "run_times": {"this_property": ["r²SCAN single point with electric field gradients, 2 runs (14 atoms): 15 s (288 k-points) and 45 s (576 k-points) on 16 vCPUs (Intel Xeon).", "r²SCAN single point (14 atoms, 288 k-points): 29 s on 16 vCPUs (Intel Xeon).", "Together these used 24 vCPU-minutes."]}}